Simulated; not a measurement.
{"material": "amorphous Si₂N₂O", "defect": "O vacancy", "method": "These results are calculated by density functional theory, in the hybrid HSE06 unless a key names another functional. The film is modelled by 6 periodic cells, with no surface, which were chosen from 32 for a low energy, a wide gap and few dangling bonds. First the learned potential PET-MAD-S 1.6 quenched 1 from the melt at about 60 K/ps, with springs to keep hot anions from pairing; learned NEP potentials quenched 5 from the melt at about 4 K/ps and a chosen density, with springs against gas molecules, and the learned PET-MAD-S 1.6 annealed those. r²SCAN then aged each by keeping whichever of over 100 local disturbances lowered it, and r²SCAN+rVV10 relaxed it to zero stress. Plain r²SCAN then relaxed its atoms once more. Each site is a random O atom of a cell. The film only relaxes about the defect, and isn't melted or annealed with it. The search can move the defect by a bond or more, and to another place at each charge. Our plane-wave PAW DFT code relaxed each charge at fixed volume and spin, first in r²SCAN (500 eV) from distorted starts and from the neighbouring charges' structures, and then in HSE06 (450 eV) from the best of those, and at some sites also from the bond that two holes make in the cell with nothing added, at the k-point (¼, ¼, ¼), with Γ too for the band edges. Spin–orbit coupling and zero-point motion are left out. Charged cells have Kumagai and Oba's correction, and vertical levels that of Gake et al., both in our own code, with the film's dielectric constants from perturbation theory in r²SCAN, at Γ in one to three of its cells. A carrier that is trapped away from the defect gets a point charge of its own, even in a neutral cell. Where such a neutral has one pair and no spin, the defect's point charge is shifted by the dipole of the ions' moves. With a distant carrier the correction is rough, and can be off by more than the error stated below.", "known_error": "In our tests, mostly on vacancies, H and main-group guests in oxides and nitrides, a site's thermodynamic level in HSE06 moved by 0.05 eV in VASP at the same structures (root mean square), by 0.2 in a cell four times as large, and by 0.2 with 60% more starts, which moved a mean of six sites by 0.1. Most hardly moved, and a few by 1 eV or more. Those starts moved HSE06's vertical levels by 0.4 eV, and formation energies in both HSE06 and r²SCAN by 0.2, apart from two sites in Si₃N₄. Where we compared them, HSE06's gaps of such cells lay from about 1.5 eV under measured ones (SiO₂ and AlN) to about 1 over (Nb₂O₅), so whether a level near an edge is in a real film's gap isn't settled.", "check_against_measurements": "We found no measured level of an identified defect in an amorphous nitride. In HSE06, eleven vertical levels in amorphous oxides were 0.9 eV from measured absorption, photoemission and detrapping energies (root mean square), which misses our bar of 0.6, though an absorption also has the attraction that these leave out. The error in a change was 1.2 eV, against 2.1 for predicting none. HSE06's thermodynamic levels in two silicate glasses failed against redox potentials in melts: under 80% of pairs were in order, and changes were worse than predicting none. A melt compensates each charge and these cells don't, and the errors follow the defect's charge, by about 1 eV for each unit.", "definitions": "A level is the Fermi level at which two relaxed charges are equal in energy, whatever barrier lies between them. A vertical level keeps the atoms of its first charge, and has no attraction between electron and hole. Each method's edges are its own highest filled and lowest empty levels of the same cell with nothing added. They can be tail states, and they and the film's own traps can lie on the miscoordinated atoms that a fast quench leaves. U is the level at which a charge gains an electron less that at which it loses one. It is given only at sites where every carrier is on or beside the defect, so its mean needn't be the difference of the mean levels. A carrier counts as spread if under about half of it lies in a sphere of 15 atoms' volume. So small a cell can't hold a shallow, hydrogen-like state. A state with no unpaired electron is spin-restricted. Some vertical levels' final states were also tried with two unpaired electrons, of parallel or opposed spins, and the lowest that is on or beside the defect counts. Each method has its own state of each charge, which is the lowest that it found before any correction, except that one with a spread carrier has to be 0.7 eV lower to count, and one with a carrier trapped elsewhere 0.5 eV. Charges that weren't tried can be lower, as the film itself can trap further carriers. A bond is any contact within 0.45 Å of the covalent radii's sum that no third atom bridges at over 80°. But two cations, or two anions, that have two N or O neighbours in common count as bonded only if they share a filled orbital near the gap. Formation energies have the Fermi level at the method's own valence edge, and exchange atoms with O₂ molecules. They leave out what the glass itself gained, where undoing the defect shows a gain. That as first relaxed is of the vacancy where it was made, with no search. An atom's spin or share is that in its Voronoi cell. Where a state lists contacts between the film's cations, two that have an N or O neighbour in common appear only if they share a filled orbital near the gap. A real bond can be missing from that list.", "charges_tried": ["+2", "+1", "0", "−1", "−2"], "site": "6 of 12", "place_angstrom": [3.9, 7.56, 3.81], "bonds_of_the_O_that_was_there_in_r2scan": "Si at 1.71, Si at 1.75, Si at 2.01 Å", "the_host_cells_atoms_by_number_of_bonds_in_r2scan": {"N": {"3": 44}, "O": {"2": 20, "3": 2}, "Si": {"4": 42, "5": 2}}, "structure_before_relaxing_made_from_the_r2scan_host": {"lattice_angstrom": [[10.602, 0.083, -0.054], [0.084, 11.062, -0.032], [-0.054, -0.032, 10.816]], "positions_angstrom": {"N1": [1.18, 4.73, 6.43], "N2": [1.58, 5.72, 3.87], "N3": [7.95, 3.45, 2.6], "N4": [6.39, 2.63, 0.89], "N5": [0.71, 10.54, 4.69], "N6": [7.68, 6.04, 6.36], "N7": [5.09, 1.87, 3.32], "N8": [0.5, 0.35, 10.41], "N9": [1.75, 10.67, 7.6], "N10": [3.73, 3.99, 5.15], "N11": [10.57, 3.55, 3.62], "N12": [10.17, 7.51, 6.52], "N13": [0.47, 1.92, 6.33], "N14": [1.13, 6.64, 10.46], "N15": [5.77, 1.3, 9.47], "N16": [9.42, 2.08, 1.14], "N17": [5.32, 9.5, 9.59], "N18": [10.58, 5.58, 1.64], "N19": [3.13, 9.51, 5.32], "N20": [6.38, 7.42, 2.72], "N21": [7.07, 0.59, 7.64], "N22": [2.62, 10.17, 10.61], "N23": [6.09, 7.38, 8.45], "N24": [8.04, 8.15, 4.47], "N25": [5.72, 9.97, 3.44], "N26": [0.22, 8.9, 9.09], "N27": [7.38, 8.5, 0.16], "N28": [8.34, 10.9, 10.56], "N29": [8.08, 9.09, 7.98], "N30": [3.73, 8.57, 7.42], "N31": [8.54, 4.3, 10.58], "N32": [3.04, 10.73, 2.77], "N33": [9.77, 10.49, 6.89], "N34": [2.86, 6.34, 1.61], "N35": [1.71, 4.02, 0.22], "N36": [4.87, 0.29, 1.04], "N37": [4.46, 8.61, 1.33], "N38": [9.27, 6.07, 4.09], "N39": [8.59, 10.11, 2.65], "N40": [3.58, 7.42, 9.87], "N41": [3.68, 2.65, 10.72], "N42": [8.71, 1.93, 9.42], "N43": [9.44, 1.37, 3.97], "N44": [8.12, 6.32, 1.61], "O45": [0.46, 10.69, 2.09], "O46": [4.87, 2.58, 7.28], "O47": [5.35, 7.4, 5.78], "O48": [2.03, 2.79, 8.4], "O49": [5.41, 4.29, 3.02], "O50": [7.57, 10.56, 5.29], "O51": [3.0, 5.02, 9.05], "O52": [4.33, 0.14, 7.2], "O53": [5.16, 5.25, 7.16], "O54": [7.67, 3.92, 7.96], "O55": [6.46, 3.69, 5.6], "O56": [5.51, 6.3, 0.45], "O57": [1.63, 7.01, 8.02], "O58": [2.65, 6.65, 5.86], "O59": [9.03, 3.58, 5.77], "O60": [1.61, 8.43, 3.27], "O61": [1.81, 1.58, 1.53], "O62": [2.93, 3.52, 2.62], "O63": [10.26, 3.92, 8.35], "O64": [10.0, 8.79, 0.72], "O65": [9.3, 6.73, 10.06], "Si66": [0.99, 6.46, 6.71], "Si67": [0.83, 3.27, 7.41], "Si68": [1.46, 5.56, 0.87], "Si69": [4.6, 0.22, 2.77], "Si70": [0.49, 0.11, 6.39], "Si71": [4.19, 3.35, 3.59], "Si72": [10.58, 5.25, 3.33], "Si73": [7.97, 6.9, 3.22], "Si74": [5.02, 3.87, 6.34], "Si75": [5.09, 8.48, 2.91], "Si76": [1.33, 10.3, 9.33], "Si77": [4.08, 7.1, 0.64], "Si78": [2.56, 2.9, 1.18], "Si79": [10.09, 2.6, 5.0], "Si80": [8.82, 3.58, 9.04], "Si81": [7.42, 0.81, 9.34], "Si82": [8.55, 9.61, 0.88], "Si83": [2.66, 3.58, 9.68], "Si84": [7.76, 4.31, 6.38], "Si85": [2.15, 9.88, 3.95], "Si86": [10.47, 7.86, 10.28], "Si87": [4.6, 8.18, 8.77], "Si88": [8.03, 3.11, 0.84], "Si89": [3.24, 10.12, 6.94], "Si90": [9.8, 8.94, 7.67], "Si91": [5.43, 1.14, 7.81], "Si92": [4.38, 9.95, 0.17], "Si93": [2.38, 5.04, 5.22], "Si94": [8.05, 10.49, 6.83], "Si95": [1.72, 11.09, 1.07], "Si96": [9.41, 2.57, 2.75], "Si97": [3.81, 7.97, 5.78], "Si98": [6.9, 8.67, 9.28], "Si99": [6.31, 2.99, 2.57], "Si100": [2.34, 6.48, 9.31], "Si101": [8.84, 7.02, 5.48], "Si102": [10.1, 10.91, 3.35], "Si103": [6.14, 6.57, 6.96], "Si104": [2.43, 7.05, 3.11], "Si105": [5.16, 1.74, 0.12], "Si106": [7.42, 9.69, 3.92], "Si107": [9.22, 5.72, 0.52], "Si108": [6.75, 7.16, 1.07], "Si109": [9.57, 1.02, 10.62]}}, "gap_in_hse06_ev": 4.62, "gap_in_r2scan_ev": 3.67, "levels": [{"charges": "+2/+1", "above_valence_edge_in_hse06_ev": 1.89, "below_conduction_edge_in_hse06_ev": 2.73, "above_valence_edge_in_r2scan_ev": 1.19}, {"charges": "+1/0", "above_valence_edge_in_hse06_ev": 2.02, "below_conduction_edge_in_hse06_ev": 2.6, "above_valence_edge_in_r2scan_ev": 1.31}, {"charges": "0/−1", "above_valence_edge_in_hse06_ev": 3.14, "below_conduction_edge_in_hse06_ev": 1.48, "above_valence_edge_in_r2scan_ev": 2.43}, {"charges": "−1/−2", "above_valence_edge_in_hse06_ev": 4.12, "below_conduction_edge_in_hse06_ev": 0.5, "above_valence_edge_in_r2scan_ev": 3.49}], "vertical_levels": [{"from_charge": "+2", "to_charge": "+1", "above_valence_edge_in_hse06_ev": 3.59, "below_conduction_edge_in_hse06_ev": 1.03}, {"from_charge": "+1", "to_charge": "+2", "above_valence_edge_in_hse06_ev": 0.24, "below_conduction_edge_in_hse06_ev": 4.38}, {"from_charge": "+1", "to_charge": "0", "above_valence_edge_in_hse06_ev": 3.65, "below_conduction_edge_in_hse06_ev": 0.96}, {"from_charge": "0", "to_charge": "+1", "above_valence_edge_in_hse06_ev": -0.04, "below_conduction_edge_in_hse06_ev": 4.66, "notes_on_hse06": ["Here it lies within the valence band."]}, {"from_charge": "−1", "to_charge": "0", "above_valence_edge_in_hse06_ev": 1.71, "below_conduction_edge_in_hse06_ev": 2.91}, {"from_charge": "−1", "to_charge": "−2", "above_valence_edge_in_hse06_ev": 5.47, "below_conduction_edge_in_hse06_ev": -0.85, "notes_on_hse06": ["Here it lies within the conduction band."]}, {"from_charge": "−2", "to_charge": "−1", "above_valence_edge_in_hse06_ev": 2.83, "below_conduction_edge_in_hse06_ev": 1.79}], "u_by_charge_in_hse06_ev": {"+1": 0.13, "0": 1.12, "−1": 0.99}, "neutral_formation_energy_as_first_relaxed_in_hse06_ev": 5.97, "neutral_formation_energy_as_first_relaxed_in_r2scan_ev": 6.14, "gained_by_the_glass_itself_in_hse06_ev": 0.12, "gained_by_the_glass_itself_in_r2scan_ev": 0.11, "states_in_hse06": [{"charge": "+2", "unpaired_electrons": 0, "lowest_of_the_charges_tried_at_fermi_levels": "below 1.89 eV", "formation_energy_in_hse06_ev": 1.06, "formation_energy_in_r2scan_ev": 2.61, "correction_included_in_hse06_ev": 0.64, "N_or_O_atoms_that_moved_over_1.2_angstrom_and_may_have_moved_the_defect": 1, "unpaired_electrons_tried_in_either_method": [0], "starts": {"HSE06": 1, "r²SCAN": 10}, "largest_force_ev_per_angstrom": 0.017, "relaxed_positions_of_atoms_that_moved_over_0.15_angstrom": {"N18": [10.41, 5.66, 1.68], "N20": [3.97, 7.55, 3.84], "N24": [7.91, 8.04, 4.35], "N25": [5.89, 9.95, 3.31], "N27": [7.4, 8.65, 0.06], "N31": [8.45, 4.41, 10.63], "N32": [3.43, 10.31, 2.91], "N37": [4.84, 8.47, 1.3], "N38": [9.42, 6.08, 4.17], "N42": [8.63, 2.07, 9.5], "N44": [7.82, 6.66, 1.69], "O61": [2.1, 1.4, 1.59], "O65": [9.18, 6.82, 10.14], "Si69": [4.79, 0.27, 2.74], "Si73": [8.37, 6.93, 3.2], "Si75": [4.55, 8.92, 3.01], "Si95": [1.61, 11.14, 0.85], "Si107": [9.01, 5.85, 0.6], "Si108": [6.48, 7.5, 0.9]}}, {"charge": "+1", "unpaired_electrons": 1, "carriers": "on or beside the defect", "lowest_of_the_charges_tried_at_fermi_levels": "above 1.89 eV and below 2.02 eV", "formation_energy_in_hse06_ev": 2.95, "formation_energy_in_r2scan_ev": 3.8, "correction_included_in_hse06_ev": 0.07, "N_or_O_atoms_that_moved_over_1.2_angstrom_and_may_have_moved_the_defect": 1, "atoms_with_most_spin": [{"atom": "Si108", "spin": 0.52, "from_where_the_vacancy_was_made_angstrom": 3.8, "bonds": "O at 1.64, N at 1.72, N at 1.76 Å"}], "other_minima": [{"uncorrected_energy_over_this_in_hse06_ev": 2.07, "unpaired_electrons": 1, "carriers": "some trapped elsewhere in the film"}], "unpaired_electrons_tried_in_either_method": [1], "starts": {"HSE06": 4, "r²SCAN": 25}, "largest_force_ev_per_angstrom": 0.009, "relaxed_positions_of_atoms_that_moved_over_0.15_angstrom": {"N8": [0.45, 0.43, 10.28], "N19": [3.05, 9.44, 5.43], "N20": [3.97, 7.6, 3.85], "N24": [7.92, 8.0, 4.34], "N25": [5.87, 10.0, 3.32], "N32": [3.41, 10.41, 3.01], "N38": [9.45, 6.06, 4.17], "N44": [7.97, 6.47, 1.67], "O50": [7.63, 10.4, 5.27], "O56": [5.52, 6.38, 0.73], "O61": [2.07, 1.43, 1.55], "Si69": [4.77, 0.31, 2.76], "Si73": [8.38, 6.88, 3.19], "Si75": [4.51, 8.98, 2.99], "Si95": [1.57, 11.17, 0.83], "Si108": [6.61, 7.5, 1.21]}}, {"charge": "0", "unpaired_electrons": 0, "carriers": "on or beside the defect", "lowest_of_the_charges_tried_at_fermi_levels": "above 2.02 eV and below 3.14 eV", "formation_energy_in_hse06_ev": 4.96, "formation_energy_in_r2scan_ev": 5.11, "N_or_O_atoms_that_moved_over_1.2_angstrom_and_may_have_moved_the_defect": 1, "shortest_new_or_shortened_unbridged_contacts_between_the_films_cations": ["Si75–Si108 at 2.34 Å"], "other_minima": [{"uncorrected_energy_over_this_in_hse06_ev": 1.13, "unpaired_electrons": 0}], "unpaired_electrons_tried_in_either_method": [0, 2], "starts": {"HSE06": 3, "r²SCAN": 42}, "largest_force_ev_per_angstrom": 0.023, "relaxed_positions_of_atoms_that_moved_over_0.15_angstrom": {"N20": [4.05, 7.52, 3.82], "N24": [7.93, 8.01, 4.34], "N38": [9.49, 6.08, 4.18], "N44": [7.96, 6.43, 1.71], "O50": [7.57, 10.4, 5.31], "O56": [5.49, 6.38, 0.63], "Si73": [8.41, 6.88, 3.21], "Si97": [3.93, 7.99, 5.6], "Si108": [6.59, 7.42, 1.26]}}, {"charge": "−1", "unpaired_electrons": 1, "carriers": "on or beside the defect", "lowest_of_the_charges_tried_at_fermi_levels": "above 3.14 eV and below 4.12 eV", "formation_energy_in_hse06_ev": 8.1, "formation_energy_in_r2scan_ev": 7.54, "correction_included_in_hse06_ev": 0.34, "N_or_O_atoms_that_moved_over_1.2_angstrom_and_may_have_moved_the_defect": 1, "shortest_new_or_shortened_unbridged_contacts_between_the_films_cations": ["Si75–Si108 at 2.33 Å"], "atoms_with_most_spin": [{"atom": "Si73", "spin": 0.6, "from_where_the_vacancy_was_made_angstrom": 5.1, "bonds": "N at 1.74, N at 1.75, N at 1.76 Å"}], "other_minima": [{"uncorrected_energy_over_this_in_hse06_ev": 2.49, "unpaired_electrons": 1, "carriers": "some trapped elsewhere in the film"}], "unpaired_electrons_tried_in_either_method": [1], "starts": {"HSE06": 3, "r²SCAN": 37}, "largest_force_ev_per_angstrom": 0.042, "relaxed_positions_of_atoms_that_moved_over_0.15_angstrom": {"N2": [1.73, 5.62, 3.79], "N20": [4.06, 7.51, 3.82], "N24": [8.04, 8.08, 4.32], "N38": [9.58, 6.12, 4.18], "N44": [8.02, 6.44, 1.8], "O47": [5.49, 7.46, 5.83], "O56": [5.52, 6.38, 0.64], "Si72": [10.73, 5.2, 3.36], "Si73": [8.94, 7.27, 3.03], "Si75": [5.18, 8.4, 2.8], "Si97": [3.93, 7.98, 5.59], "Si107": [9.08, 5.79, 0.63], "Si108": [6.66, 7.36, 1.34]}}, {"charge": "−2", "unpaired_electrons": 0, "carriers": "on or beside the defect", "lowest_of_the_charges_tried_at_fermi_levels": "above 4.12 eV", "formation_energy_in_hse06_ev": 12.23, "formation_energy_in_r2scan_ev": 11.03, "correction_included_in_hse06_ev": 1.14, "N_or_O_atoms_that_moved_over_1.2_angstrom_and_may_have_moved_the_defect": 1, "shortest_new_or_shortened_unbridged_contacts_between_the_films_cations": ["Si75–Si108 at 2.35 Å"], "unpaired_electrons_tried_in_either_method": [0], "starts": {"HSE06": 1, "r²SCAN": 31}, "largest_force_ev_per_angstrom": 0.014, "relaxed_positions_of_atoms_that_moved_over_0.15_angstrom": {"N20": [4.04, 7.51, 3.83], "N24": [7.9, 8.03, 4.4], "N38": [9.37, 5.99, 4.21], "N44": [7.97, 6.41, 1.75], "O56": [5.48, 6.39, 0.6], "Si73": [7.61, 6.21, 3.49], "Si75": [5.19, 8.36, 2.81], "Si97": [3.92, 7.97, 5.6], "Si107": [9.08, 5.81, 0.65], "Si108": [6.66, 7.35, 1.28]}}]}